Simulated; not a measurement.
{"property": "energy of a planar fault", "host": "Ir3Ta", "host_structure": "L1₂", "fault": "antiphase boundary on (0 0 1), with a shift of 1/2[1 1 0]", "series": ["The antiphase boundary on (0 0 1), with a shift of 1/2[1 1 0] in L1₂ crystals", "Planar faults in L1₂ Ir3Ta"], "definition": "The energy is the excess over the perfect crystal, for each unit of the fault's area.", "method": "r²SCAN, with plane waves and PAW, in a periodic cell of 24 atoms with no vacuum, and one fault in its 23 Å. The learned potential PET-MAD relaxed 4 shaken starts, and 4 in cells doubled in the plane. r²SCAN relaxed the ideal structure, the potential's lowest and a shake of the best, with the atoms and the cell's third vector free. No atom was added or removed. The plane waves faded out smoothly about a cutoff of 570 eV, with Gaussian smearing of 0.2 eV, and energies are taken to zero width. It was relaxed on 11×11×2 (generalised) k-points, and its energy is on 21×21×4 (generalised). The DFT code's search for lower electronic states ran on each final structure, and included magnetic ones. PBEsol, RPBE and LDA repeated it as single points on r²SCAN's structures, at 330, 330 and 330 eV. The structures were scaled by 0.996 for PBEsol, 1.010 for RPBE and 0.991 for LDA, which brings the pure host to that functional's own volume. There is no spin–orbit coupling, and no vibration or temperature. Neighbours are listed out to 3.36 Å, or to 1.22 times the nearest one's distance if that is more.", "known_errors": "This method missed its check against measurements. On 15 faults in eight ordered metals the median error was 41% (57 mJ/m²), 13 were too high, seven of them twofold or more, and only 52 of 75 pairs were in the right order. Cells half as long again moved 14 faults' energies by 1.2 mJ/m² (0.5%) on average, and at most by 9 (2.5%). A search with about three times the starts changed none of 19 boundaries drawn at random. A metal's expansion is an estimate, corrected by the finer mesh's stress and a guessed stiffness, and can differ by 0.05 Å from its relaxed structure's.", "fault_energy_mJ_per_m2": {"r2SCAN": 682, "PBEsol": 649, "RPBE": 596, "LDA": 659}, "agreement": "The methods agree on the sign. They span 86, or 13% of their mean size.", "at_the_fault_r2SCAN": {"energy_for_each_cell_of_the_plane_meV": 647.6, "area_of_that_cell_ang2": 15.2, "on_the_coarser_mesh_mJ_per_m2": 682, "expansion_along_the_normal_ang": 0.01, "nearest_inequivalent_atoms": [{"element": "Ir", "height_ang": -4.9, "neighbours_ang": "8 Ir at 2.757, 4 Ta at 2.757", "bader_charge_e": -0.6}, {"element": "Ta", "height_ang": -4.89, "neighbours_ang": "4 Ir at 2.752, 8 Ir at 2.759", "bader_charge_e": 1.81}, {"element": "Ir", "height_ang": -2.94, "neighbours_ang": "2 Ir at 2.740, 2 Ta at 2.752, 6 Ir at 2.758, 2 Ta at 2.778", "bader_charge_e": -0.58}, {"element": "Ta", "height_ang": -0.96, "neighbours_ang": "4 Ir at 2.742, 4 Ir at 2.758, 4 Ir at 2.778", "bader_charge_e": 1.76}, {"element": "Ir", "height_ang": 0.96, "neighbours_ang": "4 Ta at 2.742, 4 Ir at 2.757, 4 Ir at 2.781", "bader_charge_e": -0.65}, {"element": "Ta", "height_ang": 2.89, "neighbours_ang": "4 Ir at 2.742, 4 Ir at 2.758, 4 Ir at 2.778", "bader_charge_e": 1.76}, {"element": "Ir", "height_ang": 2.95, "neighbours_ang": "4 Ir at 2.740, 4 Ta at 2.758, 4 Ir at 2.781", "bader_charge_e": -0.56}, {"element": "Ir", "height_ang": 4.87, "neighbours_ang": "2 Ir at 2.740, 2 Ta at 2.752, 6 Ir at 2.758, 2 Ta at 2.778", "bader_charge_e": -0.58}]}, "starts_on_the_coarser_mesh_r2SCAN": [{"start": "the ideal structure", "atoms": 24, "energy_mJ_per_m2": 682, "sideways_move_from_the_ideal_ang": 0.0, "ended": "as the one given"}, {"start": "the potential's lowest", "atoms": 24, "energy_mJ_per_m2": 682, "sideways_move_from_the_ideal_ang": 0.0}, {"start": "a shake of the best", "atoms": 24, "energy_mJ_per_m2": 682, "sideways_move_from_the_ideal_ang": 0.0}], "perfect_crystal_r2SCAN": {"space_group": "Pm-3m (221)", "unstrained_cell_to_which_the_indices_refer": {"a_ang": 3.899, "b_ang": 3.899, "c_ang": 3.899, "alpha": 90.0, "beta": 90.0, "gamma": 90.0}, "bulk_modulus_at_fixed_shape_and_sites_GPa": 349, "atoms": [{"element": "Ir", "neighbours_ang": "8 Ir at 2.757, 4 Ta at 2.757", "bader_charge_e": -0.6}, {"element": "Ta", "neighbours_ang": "12 Ir at 2.757", "bader_charge_e": 1.8}]}, "structure_r2SCAN": {"space_group": "I4/mmm (139)", "cell_ang": [[3.899, 0.0, 0.0], [0.0, 3.899, 0.0], [-1.95, -1.95, 23.405]], "atoms_ang": ["Ir 0.000 1.950 0.970", "Ir 1.950 0.000 0.970", "Ir 1.950 1.950 2.919", "Ta 0.000 0.000 2.920", "Ir 0.000 1.950 4.866", "Ir 1.950 0.000 4.866", "Ir 1.950 1.950 6.812", "Ta 0.000 0.000 6.822", "Ir 0.000 1.950 8.765", "Ir 1.950 0.000 8.765", "Ir 1.950 1.950 10.690", "Ta 0.000 0.000 10.744", "Ir 1.950 0.000 12.673", "Ir 0.000 1.950 12.673", "Ir 0.000 0.000 14.656", "Ta 1.950 1.950 14.601", "Ir 1.950 0.000 16.581", "Ir 0.000 1.950 16.581", "Ir 0.000 0.000 18.533", "Ta 1.950 1.950 18.524", "Ir 1.950 0.000 20.479", "Ir 0.000 1.950 20.479", "Ir 0.000 0.000 22.426", "Ta 1.950 1.950 22.425"]}, "run_times": ["r²SCAN relaxation of the perfect crystal, in the DFT code (4 atoms): 40 s on 8 vCPUs (AMD EPYC).", "a search of a boundary's structures on the learned potential PET-MAD (24 atoms): 36 s on 16 vCPUs (Intel Xeon).", "r²SCAN relaxation of a fault, with single points of it and of the perfect crystal, in the DFT code, in which at least one calculation stopped for want of memory (24 atoms): 2,932 s on 16 vCPUs (AMD EPYC 9755).", "PBEsol search for the perfect crystal's volume, in the DFT code (4 atoms): 6 s on 8 vCPUs (AMD EPYC).", "PBEsol single points on r²SCAN's structures, in the DFT code (24 atoms): 19 s on one H100.", "RPBE search for the perfect crystal's volume, in the DFT code (4 atoms): 7 s on 8 vCPUs (AMD EPYC).", "RPBE single points on r²SCAN's structures, in the DFT code (24 atoms): 219 s on 16 vCPUs (AMD EPYC 9755).", "LDA search for the perfect crystal's volume, in the DFT code (4 atoms): 5 s on 8 vCPUs (AMD EPYC).", "LDA single points on r²SCAN's structures, in the DFT code (24 atoms): 674 s on 16 vCPUs (Intel Xeon 6975P-C)."]}